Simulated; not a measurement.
{"formula": "CrH16C8O2Br2", "space_group": "P-1", "property": "lattice thermal conductivity", "of": {"temperature_K": 600}, "method": {"name": "the phonons' Boltzmann equation with three-phonon, four-phonon and isotope scattering but none by spins, and wave-like tunnelling between branches, on forces from r²SCAN+rVV10", "program": "The DFT code, phono3py 4.13 and FourPhonon 1.3, with our own scripts for the force constants", "known_error": "In our tests near 300 K, some in PBEsol, crystals that were too anharmonic for this method or had imaginary modes came out at 0.3 to 4 times the measured value."}, "notes": ["The forces are those of the antiferromagnetic state that was calculated, at 0 K. Heat that the spins carry is left out, and so is their scattering of phonons. That scattering would lower the lattice's part, above all where the spins are disordered. In our test at 300 K, MnF₂, MnO and MnTe, and NiO and Fe₂O₃ with a U, came out at 0.7 to 1.4 times their measured conductivities, but Cr₂O₃ at 3.4 times.", "An element's sites are numbered in the order in which the structure lists them.", "Wavevectors q are in the reciprocal axes of the conventional cell.", "The remaining notes are on the crystal's structure and ground state.", "Without a U, the gap in r²SCAN+rVV10 of a compound with moments on an open d shell can be several times too narrow.", "r²SCAN+rVV10 can choose the wrong magnetic order, or give one to a crystal that really has none."], "caution": "Some of these results are doubtful; see the notes after them.", "values": {"conductivity_W_per_m_K": null}, "structure": {"cell": {"a": 4.004, "b": 7.376, "c": 9.159, "alpha": 87.61, "beta": 78.24, "gamma": 87.37}, "sites": [["Cr", "1a", 0, 0, 0], ["H", "2i", 0.0728, 0.2422, 0.4534], ["H", "2i", 0.098, 0.0303, 0.6478], ["H", "2i", 0.1175, 0.4613, 0.6374], ["H", "2i", 0.1834, 0.5835, 0.9098], ["H", "2i", 0.2093, 0.3828, 0.1517], ["H", "2i", 0.3634, 0.7527, 0.4605], ["H", "2i", 0.5047, 0.5488, 0.6615], ["H", "2i", 0.5059, 0.9307, 0.6578], ["C", "2i", 0.0634, 0.642, 0.8213], ["C", "2i", 0.1862, 0.7498, 0.5682], ["C", "2i", 0.2339, 0.582, 0.6666], ["C", "2i", 0.2366, 0.9033, 0.6657], ["O", "2i", 0.1007, 0.8386, 0.8169], ["Br", "2i", 0.3901, 0.7917, 0.1277]], "relaxed_in": "r²SCAN+rVV10", "starting_structure": "a measured one from the Crystallography Open Database"}, "ground_state": {"method": "r²SCAN+rVV10", "program": "dft", "energy_above_hull_meV_per_atom": 140, "magnetic_order": "antiferromagnetic"}, "notes_on_the_results": {"notes": ["The conductivity isn't settled, since the calculation gives its phonons a mean width of 53.0% of their frequencies, counting none as over 100%, which is too wide for the method, whose limit is 8%. That width may be the method's error, since the crystal has stiff bonds, with phonons up to 3125 cm⁻¹, and where such bonds swing, as in a molecular ion, this method can overstate four-phonon scattering. Without four-phonon scattering, whose calculated rates are unsure once they are so high, the mean width would be 7.6%. The fitted force constants give no imaginary phonon.", "Much of the heat would pass by tunnelling between modes, which this method overestimates in a crystal of weakly bound layers, chains or molecules. The solution itself came to 3.84 W/(m K), as a mean over directions. That and the figures below may be far off, and count as no values. In our tests, crystals that were too anharmonic mostly came out at 0.4 to 0.9 times their measured conductivities, but CuI at 4 times. The force constants were fitted to the forces in 70 randomly displaced supercells, with Born charges found by perturbation theory with PBEsol+U, on the crystal as relaxed in that, with a U of 2.8 eV on Cr.", "By direction, the solution came to 6.07 W/(m K) along a, 2.81 along b and 2.77 along c, and its principal values are 2.39, 3.07 and 6.08. The lowest lies 37° from c. The lowest isn't settled, since much of it is tunnelling between modes, which this method overestimates across weakly bound layers or chains. The middle principal value, 3.07, may be too high, since 99% of it is tunnelling between modes, which this method overestimates across weakly bound chains or molecules.", "The heat capacity is 2.67 MJ/(m³ K). In displacements as large as classical thermal motion's, the cubic forces are 18% of the harmonic ones. The strongest bonds set that figure, which says little of a loosely held atom. Over all the modes, most of which carry little heat, the phonons' widths are on average 53.0% of their frequencies, and would be 7.6% without four-phonon scattering. Four-phonon collisions make 77% of the scattering of those that carry the heat.", "Half of the heat is carried by phonons below 31 cm⁻¹, and nine tenths below 141, in a spectrum that reaches 3125 and whose widest gap runs from 1525 to 3029. Half is carried by free paths of over 0.75 nm, in modes that hold 0.42% of the heat capacity. Half is carried by phonons that are faster than 1.9 km/s, and half by those that live longer than 0.42 ps. These medians follow whichever modes still carry the heat, so more scattering can raise them.", "By frequency, in steps of 50 cm⁻¹ from zero, the shares of the heat are 73, 13, 4, 2, 0 and 2%, with 5% above 300. By branch, counted from the lowest at each wavevector, the first 6 carry 18, 37, 24, 1, 1 and 2%, and the other 81 together 16%.", "These are the 8 modes with the largest shares of the heat on this mesh of 225 wavevectors, each with its number of equivalent wavevectors, its frequency, speed and lifetime, and their joint share: branch 3 at q = (0, 0, 1/5), ×2, 29 cm⁻¹, 3.7 km/s, 0.68 ps, 6.0%; branch 2 at q = (0, 0, 1/5), ×2, 20 cm⁻¹, 2.7 km/s, 1.2 ps, 6.0%; branch 2 at q = (0, 1/5, 1/5), ×2, 23 cm⁻¹, 2.1 km/s, 1.6 ps, 4.8%; branch 3 at q = (0, 1/5, 0), ×2, 31 cm⁻¹, 3.1 km/s, 0.59 ps, 4.7%; branch 2 at q = (1/9, 0, 1/5), ×2, 25 cm⁻¹, 2.4 km/s, 0.94 ps, 4.3%; branch 1 at q = (1/9, 0, 0), ×2, 14 cm⁻¹, 1.8 km/s, 1.3 ps, 3.7%; branch 2 at q = (0, 1/5, −1/5), ×2, 20 cm⁻¹, 1.6 km/s, 1.9 ps, 3.3%; branch 2 at q = (1/9, 1/5, 0), ×2, 26 cm⁻¹, 1.9 km/s, 0.73 ps, 2.0%. The modes nearest Γ also stand for the longer waves that the mesh misses, so their shares, and those of the lowest frequencies, depend on the mesh. The four-phonon rates are sampled at random, so the lifetime and share of a mode that is scattered mostly that way can be far off.", "It would be 6% higher without four-phonon scattering, the same with one isotope of each element, and the same by relaxation times. Tunnelling between modes gives 99% of it, or 3.8 W/(m K), which is left out of the shares of the heat above. In grains of 100 nm, whose walls scatter every phonon, it is 3.84 W/(m K), or 100% as much. That includes 3.8 W/(m K) of tunnelling, which was calculated again with the walls' scattering added to the modes' widths. Of the heat in those grains, tunnelling aside, half is carried below 31 cm⁻¹ and nine tenths below 151, and the lowest three branches carry 79%. Tunnelling isn't calculated again for the mean values without four-phonon scattering and with one isotope of each element, but is held at 3.8 W/(m K).", "By the fitted force constants, the lowest optical mode at Γ is 61 cm⁻¹, moving the atoms mostly along a, with 49% of its kinetic energy on C (19% on C2 and 12% on C3), 17% on H, 13% on Cr and 12% on O; and the lowest mode of the waves that double the cell, at q = (0, 0, 1/2), is 21 cm⁻¹, moving the atoms mostly along a, with 52% of its kinetic energy on Br, 19% on Cr, 14% on C and 12% on O. Under 40 cm⁻¹ the fit can be off by tens of cm⁻¹, and can hide a weak instability. A mode can be low because its atoms are heavy, so these shares needn't show which atom is held most loosely.", "At 600 K its phonons are strongly damped. Heat then also shifts their frequencies, which is left out, and can change the value by a third or more. The widths and the four-phonon share may be too high, and the conductivity too low, since the crystal has stiff bonds, with phonons up to 3125 cm⁻¹, and where such bonds swing, as in a molecular ion, this method can overstate four-phonon scattering. Hydrogen's zero-point motion is large, and its effect on the force constants is left out. In our test, r²SCAN gave LiH 1.5 times its measured conductivity, and NaH 3 times a pressed pellet's.", "In its harmonic spectrum, by frozen waves, a mode at Γ or on the zone's boundary is too soft, beside the calculation's noise, to be sure of its frequency or that it's real."]}, "run_times": {"this_property": ["Drawing of randomly displaced supercells: 12 s on 4 vCPUs (AMD EPYC).", "r²SCAN+rVV10 single point, 74 runs (spin-polarised): from 14 s (174 atoms, 4 k-points) to 2.6 min (290 atoms, 2×2×2 k-mesh) on 16 vCPUs, summing to 77 min.", "PBEsol+U single point, 2 runs (58 atoms, 3×3×3 k-mesh, spin-polarised): 17 to 19 s each on 16 vCPUs (Intel Xeon).", "PBEsol+U search for the lowest filling of the orbitals (58 atoms, 8 k-points, spin-polarised, light settings): 5 s on 16 vCPUs (Intel Xeon).", "PBEsol+U relaxation, 2 runs (58 atoms, spin-polarised): 25 s (3×3×3 k-mesh, 12 steps) and 29 s (80 k-points, 2 steps) on 16 vCPUs (AMD EPYC).", "PBEsol+U single point with band energies, 2 runs (58 atoms, 80 k-points, spin-polarised): 90 s (bands at 38 k-points) and 93 s (bands at 106 k-points) on 16 vCPUs (Intel Xeon).", "PBEsol+U DFPT permittivity and Born charges with their ground state (58 atoms, 36 k-points, further k-points of its own for the field's response, spin-polarised): 2.1 min on 16 vCPUs (AMD EPYC).", "phono3py and FourPhonon, phonon Boltzmann transport with three-phonon scattering and randomly sampled four-phonon processes, after a fit of force constants to given forces (29 atoms, 225 three-phonon q-points): 17 min on 32 vCPUs (AMD EPYC).", "Together these used 31 vCPU-hours."]}}